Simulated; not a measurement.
{"formula": "MnGe(SO4)3", "space_group": "R3c", "property": "dielectric response", "method": {"name": "r²SCAN+U (U = 1.7 eV on Mn) finite displacements for the vibrations and the Born charges, by forces and Berry phases, and HSE06 perturbation theory for the electronic permittivity, at 0 K, in its magnetic order", "program": "dft", "known_error": "In our tests of this method on magnetic insulators in which HSE06 gave a value, most of them with a U, the electronic permittivity was typically 5% from the measured one (12 crystals, whose mean errors reached 10%), and the static one typically 7% (15, many measured at room temperature, whose mean errors reached 21%)."}, "notes": ["Perturbation theory here doesn't take r²SCAN with spin, so the electronic permittivity is HSE06's, on the same structure.", "The indices and the reflectance, at normal incidence, hold well below the gap and above the vibrations, and the polarisability is by Clausius and Mossotti's relation. A single permittivity is a mean over directions, and the single index and the reflectance follow from the mean electronic permittivity. The principal indices are listed lowest first, and the birefringence is their spread.", "Tensors have x along a and y in the plane of a and b, and a Born tensor is that of the atom at its site's listed position, with a row for each direction of the field. An element's sites are numbered in the structure's order.", "The listed frequencies are harmonic, at Γ and transverse, with each degenerate set given once. Stability away from Γ wasn't calculated.", "The static permittivity is for a cell that keeps its shape, so it leaves out any part from a piezoelectric strain.", "The remaining notes are on the crystal's structure and ground state.", "In our tests on oxides of divalent Mn or Ni, the gap in r²SCAN with a U was mostly too narrow, by up to 1.8 eV.", "r²SCAN+U can choose the wrong magnetic order, or give one to a crystal that really has none."], "values": {"static_permittivity": 6.6, "electronic_permittivity": 2.58, "ionic_permittivity": 4.02, "refractive_index": 1.61, "principal_refractive_indices": [1.604, 1.604, 1.614], "birefringence": 0.009, "reflectance_below_the_gap": 0.054, "electronic_polarisability_Å3_per_formula_unit": 18.0, "static_permittivity_tensor": [[6.33, 0, 0], [0, 6.33, 0], [0, 0, 7.16]], "electronic_permittivity_tensor": [[2.57, 0, 0], [0, 2.57, 0], [0, 0, 2.6]], "born_charges_e": [{"site": "Mn", "mean": 2.6, "tensor": [[2.56, -0.06, 0], [0.06, 2.56, 0], [0, 0, 2.66]]}, {"site": "Ge", "mean": 4.64, "tensor": [[4.5, -0.66, 0], [0.66, 4.5, 0], [0, 0, 4.93]]}, {"site": "S", "mean": 3.92, "tensor": [[3.63, 0.41, -0.19], [-0.13, 4.25, 0.71], [-0.34, 0.33, 3.87]]}, {"site": "O1", "mean": -1.45, "tensor": [[-1.67, 0.65, -0.38], [0.66, -1.54, 0.47], [-0.48, 0.59, -1.13]]}, {"site": "O2", "mean": -1.38, "tensor": [[-1.42, 0.32, 0.52], [0.37, -1.13, -0.39], [0.5, -0.36, -1.58]]}, {"site": "O3", "mean": -1.79, "tensor": [[-1.35, 0.64, 0.45], [0.87, -2.48, -0.98], [0.66, -1.05, -1.53]]}, {"site": "O4", "mean": -1.72, "tensor": [[-2.04, 0.13, 1.15], [0.03, -0.97, 0], [1.04, -0.21, -2.16]]}], "infrared_active_frequencies_cm-1": [74, 90, 97, 122, 138, 139, 150, 157, 175, 181, 197, 210, 210, 216, 228, 242, 261, 263, 285, 339, 397, 400, 410, 425, 443, 479, 484, 486, 563, 571, 573, 595, 608, 611, 655, 666, 673, 867, 931, 935, 1009, 1014, 1062, 1170, 1182, 1247, 1248, 1273, 1282], "permittivity_that_each_adds": [0.01, 0.04, 0.0, 0.01, 0.01, 0.15, 0.04, 0.0, 0.15, 0.13, 0.0, 0.28, 0.26, 0.2, 0.68, 0.3, 0.08, 0.41, 0.03, 0.0, 0.17, 0.02, 0.2, 0.0, 0.01, 0.01, 0.0, 0.0, 0.02, 0.06, 0.01, 0.0, 0.0, 0.01, 0.01, 0.01, 0.03, 0.0, 0.14, 0.18, 0.12, 0.0, 0.01, 0.05, 0.06, 0.0, 0.03, 0.05, 0.03], "other_optical_frequencies_cm-1": [111, 145, 191, 207, 229, 265, 286, 378, 440, 496, 583, 614, 671, 992, 1150, 1180, 1354], "highest_polar_longitudinal_frequency_cm-1": 1324}, "structure": {"cell": {"a": 8.067, "c": 23.255}, "sites": [["Mn", "6a", 0, 0, 0.0098], ["Ge", "6a", 0, 0, 0.2081], ["S", "18b", 0.0663, 0.3634, 0.2811], ["O", "18b", 0.0547, 0.2596, 0.9682], ["O", "18b", 0.0674, 0.2236, 0.5722], ["O", "18b", 0.1068, 0.2137, 0.2575], ["O", "18b", 0.2281, 0.1023, 0.6646]], "relaxed_in": "r²SCAN+U (U = 1.7 eV on Mn)", "starting_structure": "a guess, made by putting other elements into another crystal's structure, and relaxing or resizing it with learned potentials"}, "ground_state": {"method": "r²SCAN+U", "program": "dft", "energy_above_hull_meV_per_atom": 0, "magnetic_order": "antiferromagnetic"}, "notes_on_the_results": {"notes": ["Of the 4.02 that the ions add to the mean permittivity, 0.68 comes from the vibration at 228 cm⁻¹ (kinetic energy 66% O and 30% Ge) and 0.41 from that at 263 cm⁻¹ (44% O, 22% Mn, 20% Ge and 13% S). The lowest vibration that adds 0.1 or more is at 139 cm⁻¹ (72% O, 13% S and 13% Mn), and adds 0.15. The polar vibrations' mean frequency, weighted by what each adds and taken over inverse squares, is 248 cm⁻¹. That leaves out those under 139 cm⁻¹, which together add only 0.07.", "The lowest optical vibration's kinetic energy is 82% O and 17% S, and the highest one's 57% O and 43% S.", "For comparison, the crystal was relaxed again and calculated wholly in PBEsol, with a U of 3.9 eV on Mn. Its volume there is 1.1% larger. Its gap on the k-mesh is then 2.23 eV. That gives a mean electronic permittivity of 2.84 and a static one of 7.29, with the lowest vibration at 69 cm⁻¹. That relaxation, and any run in PBEsol with phonons or Berry phases, count in this record's times, but not in its values."]}, "run_times": {"this_property": ["r²SCAN+U finite-difference Γ-point phonons with their ground state (34 atoms, 50 k-points, spin-polarised): 36 min on 16 vCPUs (Intel Xeon).", "r²SCAN+U single point with Berry-phase polarisation, 35 runs (34 atoms, 4×4×4 k-mesh, spin-polarised): 22 to 89 s each on 16 vCPUs, summing to 31 min.", "HSE06 single point (34 atoms, 16 k-points, spin-polarised): 62 s on 16 vCPUs (Intel Xeon).", "HSE06 DFPT permittivity and Born charges with their ground state (34 atoms, 16 k-points, further k-points of its own for the field's response, spin-polarised): 6.6 min on 32 vCPUs (AMD EPYC).", "PBEsol+U single point (34 atoms, 25 k-points, spin-polarised): 42 s on 4 vCPUs (Intel Xeon).", "PBEsol+U single point (34 atoms, 108 k-points, spin-polarised): 38 s on 16 vCPUs (Intel Xeon).", "PBEsol+U relaxation (34 atoms, 25 k-points, spin-polarised, 6 steps): 18 s on 16 vCPUs (Intel Xeon).", "PBEsol+U single point with band energies, 2 runs (34 atoms, 108 k-points, spin-polarised): 43 s (bands at 10 k-points) and 59 s (bands at 44 k-points) on 16 vCPUs (Intel Xeon).", "PBEsol+U DFPT Γ-point phonons, permittivity and Born charges with their ground state (34 atoms, 50 k-points, further k-points of its own for the field's response, spin-polarised): 6.8 min on 16 vCPUs (Intel Xeon).", "Together these used 24 vCPU-hours."]}}